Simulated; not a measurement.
{"formula": "La4GeSi", "space_group": "Pmmn", "property": "Bader charges", "method": {"name": "r²SCAN, with Bader's analysis of the density", "program": "our DFT code", "known_error": "In our tests on over 100 crystals, our DFT code's and VASP's mean charges of an element differed by 0.01 e in the median, and by about 0.3 e at most, in perchlorates, where our DFT code's match a calculation with all the electrons."}, "notes": ["Sites are numbered by element in the order of the structure's list, and are given only where an element's atoms differ by 0.05 e or more.", "A Bader charge is not an oxidation state: in a salt it's usually smaller, and in an alloy it also counts how the atoms share the space.", "Our own script averages the atoms' charges, and gives any maximum of the density on a bond between two like atoms of a non-metal or metalloid to those atoms.", "Electrons between the atoms, as in an electride, count as an atom's unless the density has a maximum there."], "caution": "The crystal's structure or ground state is in some doubt; see the notes after the results.", "structure": {"origin_choice": 2, "cell": {"a": 5.377, "b": 6.799, "c": 9.332}, "sites": [["La", "2a", 0.25, 0.25, 0.1021], ["La", "2b", 0.25, 0.75, 0.4271], ["La", "4e", 0.25, 0.0224, 0.7732], ["Ge", "2a", 0.25, 0.25, 0.4268], ["Si", "2b", 0.25, 0.75, 0.0896]], "relaxed_in": "r²SCAN", "starting_structure": "a calculated one from the Alexandria database"}, "values": {"mean_charges_e": {"La": 0.92, "Ge": -1.83, "Si": -1.86}, "charges_of_unlike_sites_e": {"La1": 0.99, "La2": 1.15, "La3": 0.77}, "mean_basin_volumes_Å3": {"La": 25.8, "Ge": 34.9, "Si": 32.4}}, "ground_state": {"method": "r²SCAN", "program": "our DFT code", "energy_above_hull_meV_per_atom": 96, "magnetic_order": "antiferromagnetic"}, "notes_on_the_results": {"notes": ["The remaining notes are on the crystal's structure and ground state.", "DFT often gives a metal weak moments that the real one lacks, so this one's may not be real."]}, "run_times": {"this_property": ["Our DFT code, r²SCAN single point with Bader charges (24 atoms, 140 k-points, spin-polarised): 2.6 min on 16 vCPUs (Intel Xeon)."]}}